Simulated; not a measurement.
{"formula": "HgCdO2", "space_group": "C2/m", "property": "point defect", "of": {"defect": "O vacancy"}, "method": {"name": "DD-RSH-CAM supercell at one k-point, with the atoms relaxed from where r²SCAN left them after a search in PBEsol, and corrected for its size, with r²SCAN's changes of energy in a larger supercell of 128 atoms", "program": "VASP 6.6.1, with our DFT code for the band gap and the permittivities, and pydefect 0.10.1 for the correction", "known_error": "Seven anion vacancies' levels were 0.2 eV from measured ones on average; those tests had no larger supercell and no relaxation in the hybrid."}, "notes": ["Charges from +2 to 0 were calculated, in a supercell of 64 atoms whose images lie 10.5 Å apart. There, at one mean-value k-point, away from Γ, VASP relaxed six defect structures with PBEsol, and then, with r²SCAN, the best at each charge that the defect held. A relaxation stops, often at its first step in the second functional, once it is predicted to gain under 4 meV more in the first or 8 meV in the second, and that gain is counted. One that runs out of steps may have up to 50 meV left. The size correction (after Kumagai and Oba) uses a static permittivity of 7.7 to 10.9 by axis.", "In our tests on nine oxides of Zn, Cd or main-group metals, DD-RSH-CAM's gap was always wider than the measured one, by 0.7 eV on average. So this gap may be too wide, and levels may lie nearer one edge or both than is given.", "The remaining notes are on the crystal's structure and ground state.", "The gap of an oxide of Zn, Cd, In or tetravalent Sn in r²SCAN is often half the real one."], "caution": "Some of these results are doubtful; see the notes after them.", "values": {"host_band_gap_eV": 2.87, "stable_charges": [1, 0], "further_charges_may_be_stable": true, "transition_levels": [{"charges": "+1/0", "above_valence_band_eV": 1.6, "below_conduction_band_eV": 1.27}], "capture_of_a_carrier": {"charge_before": 0, "captures": "hole", "zero_phonon_line_eV": 1.6, "relaxation_energy_eV": 0.42, "mean_phonon_energy_meV": 31, "huang_rhys_factor": 13.4, "classical_barrier_to_nonradiative_capture_eV": 0.84, "emission_peak_if_radiative_eV": 1.18, "emission_width_at_300_K_eV": 0.37}}, "structure": {"cell": {"a": 6.036, "b": 3.473, "c": 6.241, "beta": 99.71}, "sites": [["Hg", "2a", 0, 0, 0], ["Cd", "2d", 0, 0.5, 0.5], ["O", "4i", 0.1336, 0, 0.3123]], "relaxed_in": "r²SCAN", "starting_structure": "a calculated one from the Materials Project"}, "ground_state": {"method": "r²SCAN", "program": "our DFT code", "energy_above_hull_meV_per_atom": 0, "magnetic_order": "none"}, "notes_on_the_results": {"notes": ["The perfect crystal gains by a distortion that a defect or a carrier set off in another calculation, so it is probably unstable at 0 K, and these numbers are for the undistorted form.", "VASP then relaxed the perfect cell and two of the defect's structures in DD-RSH-CAM, on the same lattice. The perfect cell's atoms moved by up to 0.01 Å, which gained 0.07 eV, and the defect's structures were given the same moves beforehand. The valence-band top is the perfect cell's highest level, moved by r²SCAN's step from its k-point to the true top. The gap of 2.87 eV is DD-RSH-CAM's by our DFT code on r²SCAN's structure, plus the 0.05 eV by which relaxing widened it at the cell's k-point. These values leave out spin–orbit coupling, which widens the ground state's gap by 0.04 eV. DD-RSH-CAM's share of exact exchange falls from 100% at short range to 19% at long range, which is the inverse of the crystal's electronic permittivity, and is half way between at 0.4 Å.", "With r²SCAN, VASP also relaxed the states that are stable or nearly so in a larger supercell, of 128 atoms whose images lie 13.9 Å apart, and corrected them likewise. That changed their energies by −0.01 eV at +1 and +0.04 eV at 0. DD-RSH-CAM wasn't run in that cell, and its energies at those charges are given the same changes.", "As the Fermi level rises through the gap, the defect's charge goes from +1 to 0. (+1/0) lies 1.60 eV above the valence-band top and 1.27 eV below the conduction-band bottom. No negative state was found to be stable in the gap.", "Counting from the valence-band top, the study from r²SCAN's energies, in HSE06's gap of 1.9 eV, has (+1/0) at 0.71 eV. That puts (+1/0) 1.22 eV below HSE06's conduction-band bottom.", "At a charge of +1, with one unpaired electron and 68% of the atoms' spin on one O, its nearest Hg (at first 1.97 Å away) moves about 0.25 Å inwards, and its 3 nearest Cd (at first 2.32 Å away) move about 0.15 Å outwards. At a charge of 0, its nearest Hg (at first 1.97 Å away) moves about 0.4 Å inwards, and its 3 nearest Cd (at first 2.32 Å away) move about 0.1 Å outwards.", "The defect's own relaxation in DD-RSH-CAM gained 0.08 eV at +1 and 0.03 eV at 0.", "At a charge of 0 the defect can capture a hole from the valence-band top, which frees 1.60 eV. The atoms then move, by 3.7 amu^½ Å in mass-weighted distance, and give 0.42 eV to phonons, so the emission peaks at 1.18 eV. Of that relaxation, 0.15 eV is the correction for the cell's size, mostly for the ions' polarisation beyond it. The motion and its forces are only those within the cell. By the forces that set off that motion, the phonons' mean energy is 31 meV, and so the Huang–Rhys factor is 13. That makes the band 0.27 eV wide at half its height in the cold, and 0.37 eV at 300 K. The two states' parabolas cross 0.84 eV up, which is the classical barrier to capture without light. Any error in DD-RSH-CAM's gap passes into these energies. Stiff modes rule the phonons' mean energy, so the Huang–Rhys factor is a lower bound. This hybrid's light wasn't checked against measurement.", "No run was made at a negative charge, since the search stops where PBEsol shows no level of the defect's own for more electrons, so such a state isn't ruled out."]}, "run_times": {"this_property": ["Our DFT code, r²SCAN DFPT permittivity and Born charges with their ground state (4 atoms, 324 k-points, further k-points of its own for the field's response): 33 s on 16 vCPUs (Intel Xeon).", "Our DFT code, RPA@r²SCAN dielectric matrix at one q-point with its ground state (4 atoms, 9 k-points, 579 empty bands, 150 eV screening cutoff): 7 s on 4 vCPUs (AMD EPYC).", "Our DFT code, DD-RSH-CAM single point (4 atoms, 256 k-points): 39 s on 16 vCPUs (AMD EPYC).", "Our DFT code, r²SCAN single point (4 atoms, 147 k-points): 7 s on 4 vCPUs (AMD EPYC).", "Our DFT code, HSE06 single point (4 atoms, 256 k-points): 23 s on 16 vCPUs (AMD EPYC).", "Our DFT code, r²SCAN single point with band energies (4 atoms, 288 k-points, bands at 4 k-points): 6 s on 4 vCPUs (AMD EPYC).", "Our DFT code, r²SCAN DFPT Γ-point phonons, permittivity and Born charges with their ground state (4 atoms, 324 k-points, further k-points of its own for the field's response): 33 s on 16 vCPUs (Intel Xeon).", "pydefect, finite-size charge corrections, 8 runs: 2 to 3 s each on 4 vCPUs (AMD EPYC), summing to 18 s.", "Its runs, timed or not, include those on the perfect crystal, and the semilocal search for the defect's structures."]}}